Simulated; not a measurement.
{"formula": "Ni3Mn2Cr(PO4)6", "space_group": "P1", "property": "relaxed structure and formation energy", "method": {"name": "r²SCAN+U (U = 2.4 eV on Ni, 1.7 eV on Mn and 1 eV on Cr)", "program": "dft", "known_error": "On oxides and halides with a U in our tests, it missed measured formation enthalpies by 0.03 eV per atom and volumes by 1% on average. Its competing phases and elements may have used any of our builds. Put on one zero, their energies agreed within 0.13 meV per atom in nine of ten, but about one magnetic run in fifty ended in another state."}, "notes": ["A learned potential took the relaxation's first steps, and DFT finished it. No distortion of lower symmetry was looked for, except any that an order of spins or orbitals brings, so the crystal may be unstable against one.", "The hull is built from a list of measured and predicted phases of these elements, in the same method. Most of those were relaxed by a learned potential and then loosely by DFT, which in a few left the potential's cell as it was.", "The energies of the metals with a U, and of O₂, F₂ and Cl₂, each have a shift that is fitted to measured formation enthalpies.", "A label such as Ni1 counts that element's sites, in the structure's order.", "The formation energy is relative to Ni's fitted energy, Mn's fitted energy, Cr's fitted energy, black P (measured enthalpies usually start from red P or else from white P, which lies higher) and O₂'s fitted energy.", "r²SCAN+U can choose the wrong magnetic order, or give one to a crystal that really has none.", "With a U, an order of the d orbitals can distort a crystal far more than it really does."], "caution": "Some of these results are doubtful; see the notes after them.", "values": {"formation_energy_eV_per_atom": -2.028, "energy_above_hull_meV_per_atom": 126, "band_gap_eV": 0.0, "states_at_fermi_level_per_eV_per_atom": 0.12, "unenhanced_sommerfeld_coefficient_mJ_per_K2_per_mol_of_atoms": 0.28, "density_g_per_cm3": 3.59, "volume_Å3_per_atom": 11.68, "magnetic_order": "ferromagnetic", "kind_of_order_is_decided_in_this_method": false, "net_moment_μB_per_formula_unit": 14.0, "dimensions_of_bonding": 3, "is_polar": true, "nearest_neighbours_Å": {"P–O": 1.49, "Cr–O": 1.82, "Ni–O": 1.9, "Mn–O": 1.96}, "neighbours": {"Ni1 and Ni2": "6 O at 1.90 to 2.15 Å [NiO₆ octahedron, uneven bonds, angles 74 to 103°]", "Ni3": "6 O at 1.93 to 2.22 Å [NiO₆ octahedron, uneven bonds, angles 73 to 103°]", "Mn1": "6 O at 1.96 to 2.26 Å [MnO₆ octahedron, uneven bonds, angles 72 to 108°]", "Mn2": "6 O (4 at 1.99 to 2.03 and 2 at 2.30 Å)", "Cr": "6 O at 1.82 to 2.02 Å [CrO₆ octahedron, uneven bonds, angles 75 to 99°]", "P1, P2, P3, P4, P5 and P6": "4 O at 1.49 to 1.60 Å", "O1, O14 and O23": "1 P at 1.53 to 1.56 Å, 1 Ni at 1.92 to 1.98 Å (P–O–Ni 126 to 130°) and 1 Mn at 2.22 to 2.30 Å", "O2, O3, O11, O15, O17, O18, O20, O21 and O22": "1 P at 1.49 to 1.52 Å and 1 Ni at 1.90 to 1.98 Å (P–O–Ni 146 to 153°)", "O4, O5, O7, O8, O9 and O24": "1 P at 1.55 to 1.57 Å, 1 Mn at 1.96 to 2.01 Å and 1 Ni at 2.02 to 2.22 Å", "O6 and O13": "1 P at 1.60 Å, 1 Cr at 2.02 Å and 1 Mn at 2.00 to 2.03 Å", "O10": "1 P at 1.58 Å, 1 Cr at 1.87 Å (P–O–Cr 134°) and 1 Mn at 2.30 Å", "O12, O16 and O19": "1 P at 1.51 to 1.55 Å and 1 Cr at 1.82 to 1.88 Å (P–O–Cr 150 to 157°)"}, "shortest_distances_of_other_pairs_Å": {"Ni–Mn": 2.88, "Mn–Cr": 2.9}, "lowest_mixture_of_other_formulas": [{"formula": "Ni2P2O7", "space_group": "P2_1/c", "share_of_atoms": 0.458, "formation_energy_eV_per_atom": -2.1, "structure_is_from": "the Materials Project"}, {"formula": "MnPO4", "space_group": "P2_1/c", "share_of_atoms": 0.333, "formation_energy_eV_per_atom": -2.34, "structure_is_by_analogy": true}, {"formula": "CrPO4", "space_group": "Imma", "share_of_atoms": 0.167, "formation_energy_eV_per_atom": -2.47, "structure_is_from": "the Materials Project"}, {"formula": "O2", "share_of_atoms": 0.042}], "energy_above_that_mixture_meV_per_atom": 126}, "structure": {"cell": {"a": 8.155, "b": 8.216, "c": 8.5, "alpha": 93.21, "beta": 117.59, "gamma": 117.51}, "sites": [["Ni", "1a", 0, 0, 0], ["Ni", "1a", 0.0037, 0.5024, 0.5024], ["Ni", "1a", 0.5774, 0.2204, 0.7974], ["Mn", "1a", 0.2909, 0.3628, 0.65], ["Mn", "1a", 0.2907, 0.8619, 0.1498], ["Cr", "1a", 0.5729, 0.7138, 0.2916], ["P", "1a", 0.0753, 0.91, 0.6822], ["P", "1a", 0.085, 0.402, 0.9002], ["P", "1a", 0.4996, 0.3171, 0.3989], ["P", "1a", 0.501, 0.8083, 0.6125], ["P", "1a", 0.7744, 0.1103, 0.1867], ["P", "1a", 0.8039, 0.6121, 0.1102], ["O", "1a", 0.1116, 0.9183, 0.8793], ["O", "1a", 0.12, 0.2506, 0.9702], ["O", "1a", 0.1219, 0.7563, 0.6517], ["O", "1a", 0.1373, 0.4203, 0.7434], ["O", "1a", 0.2458, 0.1149, 0.7003], ["O", "1a", 0.2669, 0.6114, 0.0648], ["O", "1a", 0.3176, 0.6008, 0.5837], ["O", "1a", 0.3264, 0.1119, 0.2384], ["O", "1a", 0.445, 0.3124, 0.5518], ["O", "1a", 0.4608, 0.7864, 0.4102], ["O", "1a", 0.4638, 0.9655, 0.6456], ["O", "1a", 0.474, 0.4722, 0.319], ["O", "1a", 0.5961, 0.9493, 0.2177], ["O", "1a", 0.6096, 0.4576, 0.9144], ["O", "1a", 0.6473, 0.1681, 0.0377], ["O", "1a", 0.6863, 0.6926, 0.1562], ["O", "1a", 0.7143, 0.8367, 0.7614], ["O", "1a", 0.7242, 0.354, 0.4759], ["O", "1a", 0.8504, 0.8595, 0.5242], ["O", "1a", 0.8678, 0.3764, 0.8349], ["O", "1a", 0.8967, 0.0365, 0.1497], ["O", "1a", 0.9209, 0.5498, 0.2619], ["O", "1a", 0.9628, 0.268, 0.3865], ["O", "1a", 0.9863, 0.7702, 0.087]], "relaxed_in": "r²SCAN+U (U = 2.4 eV on Ni, 1.7 eV on Mn and 1 eV on Cr)", "before_relaxation": {"source": "a calculated one from the Materials Project", "space_group": "R3", "cell": {"a": 8.638, "c": 20.881}, "sites": [["Ni", "3a", 0, 0, 0], ["Ni", "3a", 0, 0, 0.2145], ["Ni", "3a", 0, 0, 0.4997], ["Mn", "3a", 0, 0, 0.357], ["Mn", "3a", 0, 0, 0.8584], ["Cr", "3a", 0, 0, 0.7149], ["P", "9b", 0.0001, 0.7065, 0.106], ["P", "9b", 0.0412, 0.3741, 0.2741], ["O", "9b", 0.0076, 0.1935, 0.6681], ["O", "9b", 0.0131, 0.8354, 0.7782], ["O", "9b", 0.0236, 0.1872, 0.2845], ["O", "9b", 0.1312, 0.6673, 0.8346], ["O", "9b", 0.1329, 0.6681, 0.7106], ["O", "9b", 0.1347, 0.4636, 0.2117], ["O", "9b", 0.1665, 0.68, 0.0979], ["O", "9b", 0.1681, 0.4816, 0.6]]}}, "notes_on_the_results": {"notes": ["The states at the Fermi level are averaged over about 0.1 eV. Its bands overlap so little that this average may be what gives it most of them, so they and the Sommerfeld coefficient are only rough.", "The crystal's relaxation began in space group R3 with 36 atoms in the primitive cell, and didn't keep that symmetry.", "Through its 6 O, each Ni shares a face with 1 Mn, and corners with 6 P. Through its 6 O, Mn1 shares faces with 2 Ni, and corners with 6 P. Through its 6 O, Mn2 shares faces with 1 Ni and 1 Cr, and corners with 6 P. Through its 6 O, Cr shares a face with 1 Mn, and corners with 6 P. Through its 4 O, each P shares corners with 3 Ni, 2 Mn and 1 Cr.", "No other structure of this formula was found to lie lower.", "Occupations of the d shells' natural orbitals, out of 1 for each spin, with U = 1 eV on Cr and 1.7 eV on Mn and 2.4 eV on Ni: Ni1, majority 1.00 × 2, 0.99, 0.98, 0.81 and minority 1.00 × 3, 0.19, 0.15; Ni3, majority 1.00 × 2, 0.99 × 2, 0.93 and minority 1.00 × 3, 0.15, 0.12; Ni2, majority 1.00, 0.99 × 2, 0.98, 0.81 and minority 1.00 × 3, 0.20, 0.15; Mn1, majority 1.00, 0.99 × 2, 0.96, 0.52 and minority 0.19, 0.11, 0.07, 0.05, 0.04. Other sites are left out.", "The electrons with a U may settle in several states, and this is the lowest that a search found in this cell. The orbitals with a U have less symmetry than the starting structure, and the atoms were free to follow.", "Any gap is under 0.05 eV, as the valence and conduction bands touch or nearly do. They are at most 0.03 eV apart.", "The crystal comes out as a metal with its U, which suits insulators: a U favours moments, and an order of charges or orbitals that would open a gap can be missed."]}, "run_times": {"relaxation_and_ground_state": ["The learned potential PET-OMat, first guess at the structure, which DFT may not use (36 atoms): 13 s on 4 vCPUs (AMD EPYC).", "r²SCAN+U single point, 134 runs (spin-polarised): from 14 s (36 atoms, 3×3×3 k-mesh) to 18 min (72 atoms, 256 k-points) on 16 vCPUs, summing to 4.0 h.", "r²SCAN+U single point, 2 runs (144 atoms, spin-polarised): 15 min (96 k-points) and 21 min (128 k-points) on 32 vCPUs (AMD EPYC).", "r²SCAN+U search for the lowest filling of the orbitals, 2 runs (36 atoms, spin-polarised, light settings): 2.6 min (9 k-points) and 4.5 min (8 k-points) on 4 vCPUs (AMD EPYC).", "r²SCAN+U search for the lowest filling of the orbitals (72 atoms, 4 k-points, spin-polarised, light settings): 74 s on 16 vCPUs (AMD EPYC).", "r²SCAN+U relaxation, 19 runs (spin-polarised): from 76 s (36 atoms, 98 k-points, 7 steps) to 42 min (144 atoms, 30 k-points, 18 steps) on 16 vCPUs (AMD EPYC), summing to 2.7 h.", "r²SCAN+U single point, 12 runs (36 atoms, 4×4×4 k-mesh, spin-polarised, light settings): 29 to 96 s each on 16 vCPUs (AMD EPYC), summing to 9.4 min.", "r²SCAN+U single point with band energies, 3 runs (36 atoms, 6×6×6 k-mesh, spin-polarised): from 2.8 min (bands at 23 k-points) to 6.8 min (bands at 261 k-points) on 16 vCPUs (AMD EPYC), summing to 13 min.", "Together these used 133 vCPU-hours."]}}